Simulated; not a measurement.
{"formula": "CoNi5Ir6", "space_group": "Immm", "property": "magnetocrystalline anisotropy and orbital moments", "method": {"name": "r²SCAN with spin–orbit coupling, in the projected form, by second variation, summed by tetrahedra", "program": "dft", "known_error": "On 20 ferromagnetic metals in our tests, given their measured structures and orders, it had the measured easy direction for 16 and the anisotropy constant within a factor of two for 10, but another order can reverse its sign. r²SCAN has no unique form for spins that can tilt. On 60 random magnets with small cells, in the DFT code but with smearing, older PAW data and coarser k-meshes, the spin–orbit part in its multicollinear form, which we trust less, differed from the projected form's by a median of 21%, and had the other sign for 6. In the projected form, second variation came within 10% of self-consistent runs for 56 of the 58 of those that had both."}, "notes": ["With so heavy an element, second variation can be a third off a self-consistent result.", "The anisotropy is for 0 K, and includes the dipolar energy. We haven't tested the orbital moments against measurements.", "The remaining notes are on the crystal's structure and ground state.", "r²SCAN puts the magnetic metals Cr, Fe and Co too low in energy beside many of their compounds, so one that has been made can seem unstable, most of all where that element is among its competing phases.", "r²SCAN can give a metal moments that are too large, or that the real one lacks, and can choose the wrong order."], "values": {"anisotropy_constant_MJ_per_m3": 0.7, "anisotropy_energy_meV_per_magnetic_atom": 0.16, "easy_axis": "c", "hard_axis": "b", "direction_is_clear_of_the_k_point_error": true, "spin_magnetisation_T": 0.14, "orbital_moments_μB": {"spins along c": {"Co": 0.094, "Ni1": 0.01, "Ni2": 0.008, "Ni3": 0.003, "Ir1": 0.013, "Ir2": 0.005}, "spins along a": {"Co": 0.074, "Ni1": 0.009, "Ni2": 0.005, "Ni3": 0.003, "Ir1": 0.004, "Ir2": 0.01}}}, "structure": {"cell": {"a": 3.763, "b": 7.066, "c": 11.297}, "sites": [["Co", "2a", 0, 0, 0], ["Ni", "2d", 0.5, 0, 0.5], ["Ni", "4i", 0, 0, 0.3331], ["Ni", "4j", 0.5, 0, 0.1651], ["Ir", "4h", 0, 0.2485, 0.5], ["Ir", "8l", 0, 0.2507, 0.1675]], "relaxed_in": "r²SCAN", "starting_structure": "a calculated one from the Alexandria database"}, "ground_state": {"method": "r²SCAN", "program": "dft", "energy_above_hull_meV_per_atom": 72, "magnetic_order": "ferrimagnetic"}, "notes_on_the_results": {"notes": ["In the calculated order, spins are opposed in all of the Ni1–Ni2 pairs at 2.66 Å and in all of the Co–Ni1 pairs at 3.53 Å. An element's sites are numbered as they come in the structure. The real crystal's pattern can be another.", "Spin–orbit coupling is added to the collinear state by second variation. In r²SCAN the spin moments within atomic spheres are Co 2.14, Ni1 −0.70, Ni2 0.54, Ni3 −0.46, Ir1 0.06, Ir2 0.05 μB. The magnetic atoms are taken to be those of Co, Ni1 and Ni2.", "The easiest direction is c. Spins along a cost 0.163 meV per magnetic atom more, and along b, the hardest, 0.376. The barrier between the first two is K = 0.70 MJ/m³, to within about 0.12 from the k-points and how they are summed.", "In meV per magnetic atom, the energy along a less that along c is made of +0.155 from spin–orbit coupling in second variation with smearing, +0.010 from removing the smearing and −0.001 from the dipolar fields between the atoms (without a sample's shape). Half the change in each element's spin–orbit energy is Co +0.078, Ni −0.013, Ir +0.032. That splits what two elements cause together equally between them, and would add up to the first part if second order were exact. Here the shares add up to +0.097, which is far from it, so they are at best a rough guide to which element causes the anisotropy.", "Orbital moments are means over a site's atoms, projected on orthogonalised (Löwdin) atomic orbitals, in second variation, and positive where parallel to the atom's spin.", "The anisotropy field 2|K|/M would be 12.2 T and the hardness 6.51, but no field, magnetic hardness or energy product is given as a value where μ₀M is under 0.2 T.", "The dipolar part is summed over the spin density of the run without spin–orbit coupling. It leaves out each atom's field on itself, taking an atom to be all the points that lie nearest to it.", "In its projected form, r²SCAN sees the spin density only along the direction that is being tested, so a tilt of the spins away from that direction has no exchange field.", "By the DFT code's own check, second variation's spin–orbit part may be off even in sign, through terms of higher order in the coupling or too coarse a k-mesh.", "The finest k-mesh has 9,720 points. The directions' energies are summed on it by tetrahedra, which have no smearing but converge more slowly with the k-mesh. The density, the spin and orbital moments and the elements' shares have a Gaussian smearing of 0.1 eV. The PAW data and the cutoff, of 627 eV, are the defaults of the DFT code."]}, "run_times": {"this_property": ["r²SCAN single point (12 atoms, 360 k-points, spin-polarised): 2.0 min on 8 vCPUs (Intel Xeon).", "NumPy and SciPy, dipolar sum over the spin density: 11 s on 8 vCPUs (Intel Xeon).", "r²SCAN single point with force-theorem magnetic anisotropy, continued from the converged state, 2 runs (12 atoms, 360 k-points, spin-polarised): 13 min (2,880-point k-mesh for the non-self-consistent bands) and 24 min (9,720-point k-mesh for the non-self-consistent bands) on 8 vCPUs (Intel Xeon).", "Together these used 5.2 vCPU-hours."]}}